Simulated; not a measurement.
{"formula": "Sr3Ga10GeO20", "space_group": "C2/m", "property": "relaxed structure and formation energy", "method": {"name": "r²SCAN", "program": "dft", "known_error": "On oxides and halides in our tests, it missed measured formation enthalpies by 0.07 eV per atom and volumes by 1% on average. Its competing phases and elements may have used any of our builds. Put on one zero, their energies agreed within 0.13 meV per atom in nine of ten, but about one magnetic run in fifty ended in another state."}, "notes": ["A learned potential took the relaxation's first steps, and DFT finished it. No distortion of lower symmetry was looked for, except any that an order of spins or orbitals brings, so the crystal may be unstable against one.", "The hull is built from a list of measured and predicted phases of these elements, in the same method. Most of those were relaxed by a learned potential and then loosely by DFT, which in a few left the potential's cell as it was.", "A label such as Sr1 counts that element's sites, in the structure's order.", "Our list of phases has no other structure of this formula, so none was compared.", "The gap in r²SCAN is typically 20 to 30% too narrow, by our tests."], "values": {"formation_energy_eV_per_atom": -2.31, "energy_above_hull_meV_per_atom": 7, "cohesive_energy_eV_per_atom": 5.09, "band_gap_eV": 3.42, "gap_is_direct": false, "least_direct_gap_eV": 3.46, "density_g_per_cm3": 5.16, "volume_Å3_per_atom": 12.8, "magnetic_order": "none", "dimensions_of_bonding": 3, "is_polar": false, "nearest_neighbours_Å": {"Ga–O": 1.81, "Ge–O": 1.87, "Sr–O": 2.49}, "neighbours": {"Sr1": "6 O (2 at 2.49 and 4 at 2.72 Å) [2 more O at 3.30 Å]", "Sr2": "7 O (5 at 2.49 to 2.69 and 2 at 3.08 Å) [1 more O at 3.36 Å]", "Ga1": "6 O (2 at 1.93, 2 at 1.98 and 2 at 2.04 Å) [GaO₆ octahedron, angles 78 to 95°]", "Ga2 and Ga3": "4 O at 1.81 to 1.86 Å [GaO₄ tetrahedron, angles 102 to 123°]", "Ge": "6 O (2 at 1.87 and 4 at 1.92 Å) [GeO₆ octahedron, angles 84 to 96°]", "O1 and O6": "2 Ga at 1.81 to 1.82 Å (120 to 135° apart) and 1 Sr at 2.49 to 2.51 Å", "O2": "1 Ge at 1.87 Å, 2 Ga at 2.04 Å and 1 Sr at 2.49 Å", "O3": "2 Ga at 1.85 and 1.98 Å, 1 Ge at 1.92 Å and 1 Sr at 3.08 Å", "O4": "3 Ga (1 at 1.85, 1 at 1.86 and 1 at 1.93 Å)", "O5": "2 Ga at 1.84 and 1.85 Å (117° apart) and 2 Sr at 2.69 and 2.72 Å"}, "shortest_distances_of_other_pairs_Å": {"Ga–Ge": 2.97, "Ga–Ga": 3.01, "Sr–Ga": 3.58}, "lowest_mixture_of_other_formulas": [{"formula": "SrGa12O19", "space_group": "P6_3mc", "share_of_atoms": 0.565, "formation_energy_eV_per_atom": -2.172, "structure_is_from": "the Materials Project"}, {"formula": "Sr2Ga2GeO7", "space_group": "P2_1", "share_of_atoms": 0.353, "formation_energy_eV_per_atom": -2.516, "structure_is_from": "our own calculations"}, {"formula": "SrGa2O4", "space_group": "P2_1/c", "share_of_atoms": 0.082, "formation_energy_eV_per_atom": -2.46, "structure_is_from": "the Materials Project"}], "energy_above_that_mixture_meV_per_atom": 7}, "structure": {"cell": {"a": 15.546, "b": 11.638, "c": 5.071, "beta": 108.46}, "sites": [["Sr", "2a", 0, 0, 0], ["Sr", "4i", 0.2774, 0, 0.288], ["Ga", "4h", 0, 0.3678, 0.5], ["Ga", "8j", 0.1385, 0.2853, 0.1671], ["Ga", "8j", 0.1427, 0.1357, 0.6555], ["Ge", "2b", 0, 0.5, 0], ["O", "4i", 0.0933, 0, 0.4988], ["O", "4i", 0.4343, 0, 0.6203], ["O", "8j", 0.0723, 0.3854, 0.896], ["O", "8j", 0.0814, 0.2545, 0.431], ["O", "8j", 0.1412, 0.1411, 0.0166], ["O", "8j", 0.2405, 0.3648, 0.3469]], "relaxed_in": "r²SCAN", "before_relaxation": {"source": "a guess, made by putting other elements into another crystal's structure, and relaxing or resizing it with learned potentials", "space_group": "C2/m", "cell": {"a": 15.568, "b": 11.624, "c": 5.077, "beta": 108.64}, "sites": [["Sr", "2a", 0, 0, 0], ["Sr", "4i", 0.2777, 0, 0.2878], ["Ga", "4h", 0, 0.3673, 0.5], ["Ga", "8j", 0.1389, 0.2852, 0.1682], ["Ga", "8j", 0.1428, 0.1356, 0.6562], ["Ge", "2b", 0, 0.5, 0], ["O", "4i", 0.0926, 0, 0.5005], ["O", "4i", 0.4347, 0, 0.621], ["O", "8j", 0.0727, 0.3855, 0.8961], ["O", "8j", 0.0814, 0.2543, 0.4305], ["O", "8j", 0.1414, 0.141, 0.0172], ["O", "8j", 0.2408, 0.3651, 0.3488]]}}, "notes_on_the_results": {"notes": ["Through its 6 O, Sr1 shares edges with 2 Sr, and corners with 12 Ga. Through its 7 O, Sr2 shares edges with 1 Sr, 2 Ga and 1 Ge, and corners with 10 Ga and 1 Ge. Through its 6 O, Ga1 shares edges with 2 Sr, 1 Ga and 2 Ge, and corners with 6 Ga (Ga–O–Ga 119 to 134°). Through its 4 O, Ga2 shares corners with 4 Sr, 5 Ga (Ga–O–Ga 108 to 135°) and 1 Ge. Through its 4 O, Ga3 shares corners with 4 Sr and 5 Ga (Ga–O–Ga 108 to 135°). Through its 6 O, Ge shares edges with 2 Sr and 4 Ga, and corners with 2 Sr and 4 Ga.", "The formation energy is relative to fcc Sr (ferromagnetic in r²SCAN, unlike the real metal; the moments lower that metal by about 8 meV per Sr atom), α-Ga, diamond Ge and O₂ molecules.", "The relaxed crystal is itself among the listed phases, one built by analogy with a form of Pb₃Ga₁₀GeO₂₀.", "No moments survive from a start with parallel spins.", "The band gap is indirect, from a point near k = (1.26, 0, −0.37) to Γ. The least direct gap lies at Γ. Here k is in the reciprocal axes of the conventional cell."]}, "run_times": {"relaxation_and_ground_state": ["The learned potential PET-MAD, first guess at the structure, which DFT may not use (34 atoms): 13 s on 4 vCPUs (AMD EPYC).", "r²SCAN single point, 2 runs (34 atoms): 13 s (24 k-points, spin-polarised) and 17 s (96 k-points) on 16 vCPUs (AMD EPYC).", "r²SCAN relaxation (34 atoms, 24 k-points, 5 steps): 20 s on 16 vCPUs (AMD EPYC).", "r²SCAN single point with band energies, 2 runs (34 atoms, 24 k-points): 12 s (bands at 15 k-points) and 24 s (bands at 77 k-points) on 16 vCPUs (AMD EPYC).", "Together these used 24 vCPU-minutes."]}}